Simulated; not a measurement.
{"formula": "C12H12I3N2Sb", "space_group": "P-1", "property": "band gap", "method": {"name": "HSE06, without phonons or spin–orbit coupling, but for the values that name the coupling", "program": "dft", "known_error": "In our tests on 150 semiconductors to which it gave 1 to 4 eV, HSE06 missed the measured gap by 0.3 eV on average, and was up to about 1 eV too narrow in ionic ones."}, "notes": ["The change that spin–orbit coupling makes to the gap is from HSE06 made self-consistent with it.", "HSE06's band edges weren't searched for again with the coupling, so its gap with that may really be narrower.", "In our tests on 16 gaps under 4 eV, HSE06 with the coupling was 0.2 eV narrower than measured on average, and it can be 1 eV narrower in an ionic crystal.", "Coordinates of k are in the reciprocal axes of the conventional cell."], "caution": "The crystal's structure or ground state is in some doubt; see the notes after the results.", "structure": {"cell": {"a": 9.054, "b": 9.932, "c": 10.985, "alpha": 63.76, "beta": 73.96, "gamma": 85.38}, "sites": [["N", "2i", 0.122, 0.1317, 0.1912], ["N", "2i", 0.2636, 0.2492, 0.7146], ["H", "2i", 0.028, 0.6964, 0.8542], ["H", "2i", 0.099, 0.4075, 0.7021], ["H", "2i", 0.153, 0.4934, 0.1253], ["H", "2i", 0.2861, 0.9738, 0.2324], ["H", "2i", 0.2762, 0.6025, 0.677], ["H", "2i", 0.3007, 0.4533, 0.3611], ["H", "2i", 0.3657, 0.7121, 0.3017], ["H", "2i", 0.4243, 0.5571, 0.1012], ["H", "2i", 0.4417, 0.1055, 0.7225], ["H", "2i", 0.4393, 0.3147, 0.3908], ["H", "2i", 0.4404, 0.5851, 0.867], ["H", "2i", 0.48, 0.1493, 0.2165], ["C", "2i", 0.0861, 0.2746, 0.1601], ["C", "2i", 0.1872, 0.3792, 0.1491], ["C", "2i", 0.2183, 0.3853, 0.7023], ["C", "2i", 0.2617, 0.09, 0.2088], ["C", "2i", 0.3177, 0.493, 0.6885], ["C", "2i", 0.3315, 0.3358, 0.1716], ["C", "2i", 0.3687, 0.1881, 0.1997], ["C", "2i", 0.4102, 0.2165, 0.7135], ["C", "2i", 0.4193, 0.4296, 0.3203], ["C", "2i", 0.4412, 0.4411, 0.1713], ["C", "2i", 0.4708, 0.4604, 0.6873], ["C", "2i", 0.4838, 0.6817, 0.2999], ["Sb", "2i", 0.0675, 0.0565, 0.7697], ["I", "2i", 0.0319, 0.7289, 0.4655], ["I", "2i", 0.1985, 0.8299, 0.0312], ["I", "2i", 0.2866, 0.9445, 0.6008]], "relaxed_in": "r²SCAN+rVV10", "starting_structure": "a measured one from the Crystallography Open Database"}, "values": {"band_gap_eV": 2.92, "gap_type": "direct", "valence_top_at": "zone-boundary point k = (0.5, −0.5, 0)", "conduction_bottom_at": "zone-boundary point k = (0.5, −0.5, 0)", "least_direct_gap_eV": 2.92, "band_gap_with_spin_orbit_eV": 2.79, "least_direct_gap_with_spin_orbit_eV": 2.79}, "ground_state": {"method": "r²SCAN+rVV10", "program": "dft", "energy_above_hull_meV_per_atom": 182, "band_gap_eV": 2.34, "band_gap_with_spin_orbit_eV": 2.23, "magnetic_order": "none"}, "notes_on_the_results": {"notes": ["The remaining notes are on the crystal's structure and ground state.", "The ground state's band edges weren't searched for again with spin–orbit coupling, so its gap with that may be too wide."]}, "run_times": {"this_property": ["HSE06 single point with band energies, 2 runs (60 atoms, 8 k-points): 27 s (bands at 1 k-point) and 41 s (bands at 5 k-points) on 32 vCPUs (AMD EPYC).", "HSE06+SOC single point with band energies (60 atoms, 8 k-points, bands at 1 k-point): 2.3 min on 32 vCPUs (AMD EPYC).", "Together these used 1.8 vCPU-hours."]}}